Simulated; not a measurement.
{"material": "amorphous SiO₂/largely crystalline HfO₂ with an oxide layer of 50% La and 50% Nb, at 10.9×10¹⁴ cations/cm²", "family": "thinner and thicker dipole layers between amorphous silica and largely crystalline hafnia", "design": {"dopant": "La", "codopant": "Nb", "share": 50, "cations": 12}, "added_cations_1e14_per_cm2": {"La": 5.44, "Nb": 5.44}, "method": "Learned potentials made this structure. NEP89 quenched the two films, and PET-MAD relaxed them, and then, with every mass set to 25 u, melted the middle of the stack at 5000 K, held it at 3200 K for 4.5 ps, cooled it to 1400 K in 9 ps and then to 100 K, and relaxed it. r²SCAN at 500 eV (PAW, Γ point, dipole correction) then relaxed it for up to 12 steps, towards 0.12 eV/Å. Atoms tagged 0 stayed where the potentials put them, and those tagged 2 moved as one body. The undoped stacks' and crystalline oxides' values were calculated beforehand in the DFT code, with the same PAW files. A threshold shift is the vacuum step of a blank, which is the same stack with a layer of HfO₂, less this stack's. The blank's layer has as many cations as this one. What HSE06 adds to the blank is taken from a blank with eight. No cell was tested for whether bonds still join the silica to the hafnia.", "check_against_measurements": "At this dose the method failed its check. With La, Al and Y, mean shifts from the blank were 0.37 V off, where predicting no shift gives 0.29, though the three came out in the measured order. From the stack with no layer, which wasn't the check's zero, they were 0.20 V off. The measured values were interpolated or scaled from other doses, and the other elements and quantities are unchecked at this one. Measured with La alone, in other stacks: −55 mV for each 10¹⁴/cm² (Suarez-Segovia et al., IEEE Electron Device Letters), and −0.35 V from a cap of unknown dose (Sato et al., VLSI Symposium 2008). No measured shift was compared for Nb.", "limits": "There is no silicon channel, gate metal or fixed charge, and the layer was put at the interface by hand. The potentials have no explicit long-range electrostatics. PET-MAD's energies favour large dipoles more than r²SCAN's do, so it probably exaggerates differences between layers. The slab's free faces can set its gap. The melt's height is fixed by an assumed volume for each oxide, which the added thickness mostly repeats.", "note": "This is one small glass. Its step scatters from glass to glass by 0.6 to 1.2 V, depending on the layer, so only the mean of many is a prediction. A state's shares are as the DFT code divides it among the atoms, and another division would give other shares.", "zero_of_the_shifts": "The blank only adds HfO₂ to HfO₂, which should shift nothing, yet its vacuum step lies 0.41 ± 0.05 V from that of the stack with no layer, for an unknown cause. So the zero of these shifts is unsure by about that much, and those from the blank were mostly more negative than the measured ones.", "threshold_shift_of_all_cells_V": {"mean": -0.447, "standard_error": 0.075, "cells": 128, "mean_from_the_stack_with_no_layer": -0.037}, "r2SCAN": {"vacuum_step_hafnia_less_silica_eV": -2.381, "slab_gap_eV": 3.309, "highest_filled_state_shares": {"O": 0.95, "Si": 0.01, "Hf": 0.0, "Nb": 0.02, "La": 0.01}, "lowest_empty_state_shares": {"O": 0.31, "Si": 0.0, "Hf": 0.03, "Nb": 0.63, "La": 0.03}, "threshold_shift_V": 0.059, "largest_force_left_eV_per_angstrom": 0.146, "dopants": {"La": {"effective_coordination_number": 5.84, "oxygen_bond_angstrom": 2.441, "share_of_its_oxygens_on_Si": 0.28, "share_of_its_oxygens_on_Hf": 0.56}, "Nb": {"effective_coordination_number": 4.67, "oxygen_bond_angstrom": 1.921, "share_of_its_oxygens_on_Si": 0.12, "share_of_its_oxygens_on_Hf": 0.54}}, "Si_O_Si_bridges": 42, "oxygens_on_one_Si": 12, "O_O_bonds": 0}, "structure_from_the_learned_potentials": {"cell_angstrom": [10.5, 10.5, 31.0], "elements": "O O O O O Si Si O Si Si Si Si O O O O O O Si O O O Si O Si Si O Si Si O O O O O O Si O O O O Si O O O O Si Si Si O O O Si Si Si O O O O O O O Si O O O Si O O Si Si O O Hf Hf O Hf Hf O Hf O O O O O Hf O O O O Hf O O Hf Hf Hf Hf Hf O Hf O O Hf Hf O O O O O O O O Hf O O Hf O Hf O O O O O Hf O O Hf O O O O O Hf O O O O Hf O Hf O O O Hf O Nb O O O O La O La Nb O Nb O O O O Nb O O La O La Nb O O O La O O O O Nb O O La O O", "tags": "111000101010110100111100010011000101110011101011010100111101110001110000212121122211121111122121111122212111222222222221211111122122211121121222111111111111111111111111111111111111", "positions_angstrom": [[10.277, 6.282, 10.797], [2.216, 5.059, 10.381], [0.353, 8.372, 12.226], [3.056, 2.138, 5.155], [9.836, 2.84, 7.447], [6.588, 8.017, 8.404], [1.066, 5.393, 14.114], [6.633, 6.939, 7.2], [2.936, 8.249, 9.225], [5.746, 5.693, 6.712], [5.001, 2.433, 11.178], [9.728, 3.36, 5.893], [7.634, 0.345, 10.048], [4.037, 1.12, 11.234], [7.892, 8.933, 8.25], [1.442, 8.057, 9.794], [4.562, 0.267, 6.322], [6.863, 2.815, 7.387], [6.959, 6.941, 11.493], [9.796, 9.513, 10.154], [9.679, 1.71, 11.988], [6.706, 7.223, 9.862], [1.737, 2.535, 5.988], [1.404, 1.349, 7.064], [3.181, 6.99, 6.568], [0.638, 5.209, 9.965], [0.522, 5.616, 8.396], [4.098, 9.515, 7.188], [0.705, 9.086, 10.798], [3.436, 8.443, 13.082], [2.936, 9.624, 8.34], [5.341, 8.984, 8.078], [10.031, 4.957, 6.018], [1.655, 2.248, 11.769], [1.696, 6.51, 6.166], [0.23, 2.335, 10.936], [3.965, 8.34, 10.447], [4.082, 6.188, 11.881], [3.284, 7.019, 8.202], [5.412, 4.876, 8.073], [4.317, 10.361, 18.738], [0.52, 1.565, 9.554], [6.322, 2.232, 12.056], [1.871, 3.975, 6.757], [4.136, 3.665, 11.838], [6.883, 3.196, 5.793], [3.114, 4.929, 11.732], [2.592, 0.868, 11.911], [3.531, 8.483, 6.066], [2.845, 10.23, 18.039], [0.426, 2.668, 5.032], [4.298, 7.799, 11.939], [5.512, 3.273, 8.188], [0.095, 1.511, 8.02], [0.583, 4.064, 14.913], [6.894, 5.475, 12.147], [10.419, 3.836, 10.447], [1.758, 10.251, 11.101], [6.562, 4.777, 5.663], [2.85, 7.409, 17.363], [10.242, 6.104, 13.44], [8.654, 10.078, 9.089], [9.449, 0.382, 7.922], [4.343, 6.039, 5.987], [8.344, 2.953, 5.185], [9.909, 7.042, 12.162], [5.43, 2.792, 9.687], [5.904, 8.023, 12.175], [0.892, 5.282, 6.858], [4.426, 1.811, 5.946], [4.299, 2.592, 7.369], [5.72, 2.302, 5.097], [7.363, 1.893, 25.538], [0.427, 0.275, 21.613], [2.11, 0.75, 25.957], [0.4, 7.429, 21.831], [3.862, 1.9, 25.537], [7.67, 10.318, 16.609], [7.337, 0.151, 21.712], [2.107, 6.004, 25.965], [0.36, 3.153, 23.958], [9.11, 8.443, 25.906], [5.643, 9.639, 22.326], [8.946, 4.425, 22.305], [3.712, 5.535, 21.426], [5.615, 0.75, 25.96], [1.32, 2.033, 21.582], [1.387, 4.925, 17.743], [2.45, 7.228, 21.929], [1.179, 0.747, 17.699], [8.682, 3.167, 14.692], [0.358, 5.679, 24.15], [3.858, 7.154, 25.535], [3.9, 8.784, 21.696], [9.111, 9.811, 24.428], [9.42, 8.998, 19.298], [7.149, 3.444, 21.799], [0.414, 5.674, 20.946], [8.806, 1.986, 19.391], [2.184, 4.46, 22.372], [9.108, 6.002, 25.968], [0.36, 1.896, 25.538], [5.612, 9.814, 24.432], [6.09, 1.738, 21.86], [5.61, 6.006, 25.964], [2.22, 2.331, 18.493], [10.431, 0.682, 19.627], [2.206, 10.022, 22.353], [7.363, 0.428, 24.14], [5.61, 3.192, 25.912], [9.111, 3.188, 25.92], [2.109, 9.817, 24.428], [2.107, 8.445, 25.901], [0.359, 8.405, 23.948], [7.361, 7.15, 25.537], [0.359, 0.432, 24.142], [9.11, 4.56, 24.445], [7.37, 3.151, 23.959], [5.606, 8.446, 25.907], [4.792, 7.227, 20.808], [3.861, 8.406, 23.948], [0.048, 2.309, 16.78], [6.318, 3.82, 17.696], [0.618, 8.995, 20.619], [8.257, 3.003, 17.624], [4.63, 7.01, 18.498], [9.519, 5.576, 16.872], [7.365, 8.4, 23.95], [3.859, 5.678, 24.152], [4.326, 4.342, 17.532], [3.864, 0.432, 24.144], [5.61, 4.566, 24.442], [2.112, 3.191, 25.912], [5.008, 8.888, 18.695], [8.647, 1.865, 21.461], [8.184, 7.803, 18.053], [0.358, 7.152, 25.534], [9.18, 9.952, 22.341], [0.317, 3.789, 21.721], [9.109, 0.745, 25.958], [5.501, 4.585, 22.24], [7.362, 5.678, 24.151], [2.107, 4.564, 24.441], [3.862, 3.153, 23.955], [9.506, 3.761, 16.218], [7.904, 10.415, 19.818], [9.07, 7.539, 20.767], [3.957, 10.44, 20.379], [10.06, 3.456, 19.836], [0.551, 1.665, 14.18], [8.027, 7.862, 15.288], [3.69, 1.904, 21.808], [6.12, 0.74, 16.009], [5.285, 1.016, 18.138], [2.862, 4.049, 18.589], [1.392, 0.29, 15.804], [1.809, 6.339, 15.167], [9.436, 10.297, 14.332], [4.741, 10.118, 15.706], [1.142, 6.754, 17.073], [5.506, 7.286, 16.571], [6.422, 5.796, 18.482], [7.779, 0.228, 12.275], [3.705, 3.692, 20.343], [9.099, 5.683, 19.368], [7.249, 6.824, 16.673], [5.876, 2.685, 16.078], [10.002, 9.962, 17.565], [7.152, 3.426, 19.772], [2.827, 9.064, 15.106], [0.198, 7.401, 18.562], [0.239, 8.132, 15.95], [6.736, 0.986, 14.285], [2.552, 0.606, 13.485], [9.199, 9.306, 15.844], [2.074, 4.868, 12.968], [3.175, 5.891, 19.489], [6.638, 3.76, 13.784], [8.398, 7.612, 11.996], [7.076, 4.969, 16.101]]}, "structure_after_r2SCAN": {"cell_angstrom": [10.5, 10.5, 31.0], "elements": "O O O O O Si Si O Si Si Si Si O O O O O O Si O O O Si O Si Si O Si Si O O O O O O Si O O O O Si O O O O Si Si Si O O O Si Si Si O O O O O O O Si O O O Si O O Si Si O O Hf Hf O Hf Hf O Hf O O O O O Hf O O O O Hf O O Hf Hf Hf Hf Hf O Hf O O Hf Hf O O O O O O O O Hf O O Hf O Hf O O O O O Hf O O Hf O O O O O Hf O O O O Hf O Hf O O O Hf O Nb O O O O La O La Nb O Nb O O O O Nb O O La O La Nb O O O La O O O O Nb O O La O O", "tags": "111000101010110100111100010011000101110011101011010100111101110001110000212121122211121111122121111122212111222222222221211111122122211121121222111111111111111111111111111111111111", "positions_angstrom": [[10.046, 6.426, 10.74], [2.009, 5.312, 10.601], [0.321, 8.431, 12.2], [3.056, 2.138, 5.155], [9.836, 2.84, 7.447], [6.588, 8.017, 8.404], [0.932, 5.675, 14.259], [6.633, 6.939, 7.2], [2.889, 8.248, 9.222], [5.746, 5.693, 6.712], [4.824, 2.644, 11.184], [9.728, 3.36, 5.893], [7.58, 0.402, 10.022], [3.855, 1.338, 11.207], [7.892, 8.933, 8.25], [1.367, 8.136, 9.751], [4.562, 0.267, 6.322], [6.863, 2.815, 7.387], [6.86, 7.094, 11.507], [9.732, 9.586, 10.174], [9.496, 1.947, 11.893], [6.652, 7.304, 9.882], [1.737, 2.535, 5.988], [1.404, 1.349, 7.064], [3.181, 6.99, 6.568], [0.494, 5.368, 9.984], [0.522, 5.616, 8.396], [4.098, 9.515, 7.188], [0.651, 9.164, 10.777], [3.449, 8.9, 13.129], [2.936, 9.624, 8.34], [5.341, 8.984, 8.078], [10.031, 4.957, 6.018], [1.488, 2.453, 11.672], [1.696, 6.51, 6.166], [0.07, 2.499, 10.835], [3.84, 8.294, 10.507], [3.768, 6.411, 12.292], [3.284, 7.019, 8.202], [5.412, 4.876, 8.073], [4.233, 11.0, 18.634], [0.471, 1.644, 9.55], [6.124, 2.414, 12.078], [1.871, 3.975, 6.757], [3.979, 3.895, 11.838], [6.883, 3.196, 5.793], [2.907, 5.114, 11.935], [2.409, 1.064, 11.857], [3.531, 8.483, 6.066], [2.774, 10.911, 17.909], [0.426, 2.668, 5.032], [4.16, 7.984, 12.069], [5.512, 3.273, 8.188], [0.095, 1.511, 8.02], [0.434, 4.477, 15.248], [6.764, 5.622, 12.111], [10.252, 3.983, 10.358], [1.666, 10.364, 11.094], [6.562, 4.777, 5.663], [2.86, 8.074, 17.2], [10.13, 6.222, 13.416], [8.61, 10.111, 9.083], [9.449, 0.382, 7.922], [4.343, 6.039, 5.987], [8.344, 2.953, 5.185], [9.786, 7.176, 12.143], [5.353, 2.885, 9.706], [5.785, 8.13, 12.199], [0.892, 5.282, 6.858], [4.426, 1.811, 5.946], [4.299, 2.592, 7.369], [5.72, 2.302, 5.097], [7.34, 2.736, 25.46], [0.4, 1.069, 21.553], [2.088, 1.593, 25.879], [0.396, 8.216, 21.798], [3.84, 2.743, 25.459], [7.607, 10.813, 16.533], [7.341, 0.943, 21.597], [2.085, 6.846, 25.887], [0.337, 3.996, 23.88], [9.088, 9.286, 25.828], [5.601, 10.493, 22.256], [8.922, 5.24, 22.228], [3.737, 6.32, 21.37], [5.592, 1.592, 25.882], [1.297, 2.828, 21.506], [1.336, 5.661, 17.811], [2.44, 8.024, 21.883], [1.128, 1.524, 17.684], [8.644, 3.648, 14.695], [0.335, 6.522, 24.072], [3.835, 7.996, 25.457], [3.897, 9.535, 21.629], [9.088, 10.654, 24.35], [9.426, 9.737, 19.246], [7.162, 4.197, 21.7], [0.401, 6.477, 20.914], [8.886, 2.756, 19.21], [2.172, 5.279, 22.306], [9.085, 6.844, 25.89], [0.337, 2.739, 25.46], [5.589, 10.657, 24.354], [6.07, 2.532, 21.727], [5.587, 6.848, 25.886], [2.31, 3.048, 18.4], [10.445, 1.411, 19.586], [2.192, 10.852, 22.286], [7.34, 1.271, 24.062], [5.587, 4.035, 25.834], [9.088, 4.031, 25.842], [2.087, 10.66, 24.35], [2.084, 9.287, 25.823], [0.337, 9.248, 23.87], [7.338, 7.993, 25.459], [0.337, 1.274, 24.064], [9.087, 5.403, 24.367], [7.347, 3.994, 23.881], [5.584, 9.289, 25.829], [4.838, 7.986, 20.853], [3.838, 9.248, 23.87], [-0.294, 3.086, 17.403], [6.186, 4.458, 17.655], [0.61, 9.765, 20.569], [7.859, 3.279, 17.453], [4.647, 7.646, 18.303], [9.337, 6.153, 16.969], [7.342, 9.243, 23.872], [3.836, 6.521, 24.074], [4.259, 5.184, 17.461], [3.841, 1.274, 24.066], [5.588, 5.409, 24.364], [2.089, 4.034, 25.834], [4.923, 9.528, 18.546], [8.646, 2.625, 21.383], [8.174, 8.475, 18.006], [0.336, 7.995, 25.456], [9.161, 10.743, 22.279], [0.306, 4.59, 21.666], [9.086, 1.588, 25.88], [5.526, 5.375, 22.17], [7.339, 6.52, 24.073], [2.085, 5.407, 24.363], [3.839, 3.996, 23.877], [9.193, 4.334, 16.308], [7.912, 11.162, 19.729], [9.046, 8.345, 20.771], [3.894, 11.119, 20.261], [10.017, 4.273, 19.817], [0.394, 2.329, 14.0], [8.182, 8.357, 15.243], [3.678, 2.63, 21.726], [6.059, 1.39, 16.068], [5.246, 1.643, 18.088], [2.823, 4.801, 18.556], [1.239, 1.254, 15.776], [1.634, 6.768, 15.161], [9.372, 10.868, 14.284], [4.701, 10.809, 15.635], [1.126, 7.455, 17.044], [5.615, 7.832, 16.433], [6.434, 6.449, 18.418], [7.618, 0.535, 12.259], [3.703, 4.453, 20.293], [8.968, 6.453, 19.47], [7.368, 7.378, 16.634], [5.6, 3.314, 16.027], [9.997, 10.647, 17.51], [7.227, 4.245, 19.668], [2.715, 9.784, 15.071], [0.181, 8.114, 18.519], [0.351, 8.854, 15.902], [6.782, 1.646, 14.368], [2.323, 0.95, 13.441], [9.169, 9.939, 15.83], [1.898, 4.856, 13.207], [3.223, 6.669, 19.438], [6.474, 4.024, 13.791], [8.28, 7.766, 12.055], [7.153, 5.425, 16.108]]}, "run_times": ["melt and quench of 2 cells with the learned potential PET-MAD, 64 runs (180 atoms): 2,250 to 5,180 s each on 4 vCPUs (AMD EPYC, Intel Xeon).", "r²SCAN relaxation, 128 runs (180 atoms): 137 to 967 s each on 16 vCPUs (AMD EPYC, Intel Xeon).", "HSE06 single point, 4 runs (180 atoms): 591 to 1,078 s each on 16 vCPUs (AMD EPYC, Intel Xeon)."]}